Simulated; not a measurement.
{"formula": "Cs2W3O9(TeO3)", "space_group": "P6_3", "property": "band gap under pressure", "method": {"name": "r²SCAN, from cells of slightly less and more volume with the shape and atoms relaxed, at 0 K", "program": "dft", "known_error": "In our tests of r²SCAN on nine mostly stiff crystals without moments, the gap's dE/d ln V was on average 1.0 eV from the measured one and its dE/dP 7 meV per GPa, though a soft crystal's error per GPa can be many times that."}, "notes": ["The slopes leave out spin–orbit coupling, which can change them.", "The remaining notes are on the crystal's structure and ground state.", "In a wide-gap oxide of Ti, V, Nb, Ta, Mo or W, the gap in r²SCAN is typically 0 to 15% below the measured edge of absorption, by our tests.", "With spin–orbit coupling a gap in r²SCAN is usually too narrow, so it needn't be nearer the real one than the gap without."], "caution": "The crystal's structure or ground state is in some doubt; see the notes after the results.", "structure": {"cell": {"a": 7.339, "c": 12.552}, "sites": [["Cs", "2b", "1/3", "2/3", 0], ["Cs", "2b", "1/3", "2/3", 0.3611], ["W", "6c", 0.147, 0.3382, 0.6664], ["Te", "2a", 0, 0, 0.431], ["O", "6c", 0.09, 0.5482, 0.6299], ["O", "6c", 0.1218, 0.2479, 0.1748], ["O", "6c", 0.1269, 0.8658, 0.5026], ["O", "6c", 0.1935, 0.3867, 0.8025]], "relaxed_in": "r²SCAN", "starting_structure": "a measured one from the Crystallography Open Database"}, "values": {"gap_slope_with_pressure_meV_per_GPa": -27.8, "gap_slope_with_log_volume_eV": 1.28, "least_direct_gap_slope_with_log_volume_eV": 1.11, "hydrostatic_bulk_modulus_GPa": 45.9}, "ground_state": {"method": "r²SCAN", "program": "dft", "energy_above_hull_meV_per_atom": 0, "band_gap_eV": 3.2, "band_gap_with_spin_orbit_eV": 2.98, "magnetic_order": "none"}, "notes_on_the_results": {"notes": ["With 2% less and more volume (steps of 0.02 in ln V), and the shape and atoms relaxed, the pressure changes by +0.99 and −0.85 GPa, which is a bulk modulus of 45.9 GPa. Each 1% of volume changes a by 0.10% and c by 0.79%.", "The r²SCAN gap changes by −26 meV when squeezed and by +26 meV when stretched, so dE/d ln V is 1.28 eV and dE/dP is −27.8 meV per GPa.", "The least direct gap changes by −21 meV when squeezed and by +23 meV when stretched, so its dE/d ln V is 1.11 eV and its dE/dP is −24.2 meV per GPa.", "The remaining notes are on the crystal's structure and ground state.", "The ground state's band edges weren't searched for again with spin–orbit coupling, so its gap with that may be too wide."]}, "run_times": {"this_property": ["r²SCAN relaxation in a fixed cell, 5 runs (36 atoms, 75 k-points): from 29 s (4 steps) to 36 s (7 steps) on 16 vCPUs (AMD EPYC), summing to 2.6 min.", "r²SCAN single point with band energies, 3 runs (36 atoms, bands at 29 k-points): from 20 s (32 k-points) to 26 s (18 k-points) on 16 vCPUs (AMD EPYC), summing to 71 s.", "Together these used 61 vCPU-minutes."]}}